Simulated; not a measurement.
{"step": "CCCHCO* → CCHCC* + O*", "face": "Ir(100)", "about": "Part of a network of reactions for the thermal atomic layer deposition of Ir on itself. The slab was cut from the crystal at rev-vdW-DF2's lattice (a = 3.859 Å), and is 7.7 Å thick, with its lowest 60% of atoms held. In rev-vdW-DF2 its surface energy is 22% above that of the lowest face that was tried, (111). In rev-vdW-DF2's tests of this slab with Cl, CO and an adatom, a finer k-mesh than the energies' moved an energy of adsorption by up to 0.009 eV (0.5%), a wider cell (where the site was the same) by 0.02 eV (0.9%), and more held layers by 0.06 eV (3.3%), where the percentages are of those energies' mean size. This face is as it was cut. A real clean Ir(100) takes on a denser, nearly hexagonal top layer, which many adsorbates undo, and which wasn't calculated.", "method": "Plane-wave PAW DFT in our DFT code. rev-vdW-DF2 made the structures and vibrations, from starts that learned potentials proposed, and r²SCAN+rVV10, optB88-vdW and RPBE are single points on those structures. optB88-vdW is close kin to rev-vdW-DF2, so their agreement shows little, and RPBE has no dispersion, so it binds large fragments too weakly. A star marks what is adsorbed. Each fragment is alone in its cell on a clean face, where a film that grows is crowded and rough. Energies are electronic, with no zero-point energy unless they say so. The slab is Ir80, with its lowest 48 atoms held, in a cell of 1.19 nm² by 25 Å, with a dipole correction. Its k-mesh is 2×2 shifted for structures and 3×3 shifted for energies, which are extrapolated from a Gaussian smearing of 0.2 eV. Each energy had a search for lower electronic states. rev-vdW-DF2's also tested for a magnet, and the other methods have spin only where it found one. Wavenumbers are with the slab held still, so by the reduced mass the stretch of a bond to one of its atoms is too low, by up to about half where that atom is much the lighter. Reactants and products are each at their lowest found, and apart, from runs that aren't among those timed here. Atoms count as bonded within 1.22 times the sum of their covalent radii plus 0.1 Å, and hollows of different stacking aren't told apart.", "search": "The learned potential PET-MAD began 18 scans and 40 guesses with the bonds half made, and refined the lowest, which it also tried at 24 other places. Another learned potential climbed from 32 copies of the lowest tops. DFT tried 3 of the lowest paths, and a lower one may exist. Moves between sites and conformers are taken to be faster than the step. One calculator jumped between all these structures, which is the likely cause of any warning on its trajectory's energy.", "known_errors": ["Against 15 barriers of small molecules on Ru, Rh, Ir and NiAl, derived from measurements (three are those of functionals that match molecular beams, one of them RPBE), the mean absolute error was 0.41 eV (46% of the mean size) in rev-vdW-DF2, 0.50 (55%) in r²SCAN+rVV10, 0.35 (39%) in optB88-vdW and 0.16 (18%) in RPBE. On average rev-vdW-DF2 put the 7 from the gas 0.56 eV (77%) too low, the 5 splittings on the surface 0.29 eV (31%) too low and the 3 recombinations 0.28 eV (22%) too high. In rev-vdW-DF2, 29 differences between them of over 0.2 eV (0.87 on average) were 58% off, and 86% had the right sign. So rev-vdW-DF2 missed our pass mark (0.2 eV and 25%, with differences under 50% off and 85% right in sign). RPBE met it. Trends between faces are barely tested. No measured case had a halogen, a precursor or a large ligand, or was on Mo or a silicide.", "A random 162 steps were searched again on PET-MAD alone, about three times as hard and from another seed. In rev-vdW-DF2 its top was over 0.1 eV lower (about 14% of a typical barrier) in 24, and that much higher in 11. Only 10 of the lower ones were converged saddles that lead to the products, and those were at most 0.5 eV lower.", "As a test of the program alone, VASP made r²SCAN+rVV10 single points on the same structures for 1099 steps of smaller fragments without spin. Its barriers differed from our DFT code's by a mean 0.004 eV (0.6% of their mean size), and by at most 0.03."], "outcome": "The top is a saddle that was converged on DFT's forces, with a negative curvature along its mode. DFT relaxations from its two sides gave the structures before and after it. Those could stop at 0.05 eV/Å, so either may be a shelf and no true minimum.", "top_above_the_reactants_eV": {"rev-vdW-DF2": 1.19, "r²SCAN+rVV10": 1.17, "optB88-vdW": 1.23, "RPBE": 1.48, "range": "0.31 eV, 24% of their mean size (0.06 eV without RPBE)"}, "reaction_energy_eV": {"rev-vdW-DF2": 0.25, "r²SCAN+rVV10": 0.16, "optB88-vdW": 0.28, "RPBE": 0.51, "range": "0.35 eV, 117% of their mean size (0.12 eV without RPBE)", "signs": "agree"}, "rates": {"about": "By transition-state theory, at kT/h over the highest in free energy of the top and the two sides, with no tunnelling, diffusion or count of equivalent paths. Where two fragments meet, a constant is per site, and is to be multiplied by both coverages. The adsorbate's atoms vibrate harmonically on a rigid slab, with imaginary modes and those under 50 cm⁻¹ raised to that, which understates the entropy of what is loosely bound.", "°C": [200, 300, 400], "forward": {"rev-vdW-DF2_zero_point_change_to_the_top_eV": -0.05, "rev-vdW-DF2_prefactor_over_the_top_at_300_°C_per_s": "1.3e+12", "log10_rate_constant_per_s": {"rev-vdW-DF2": [0.0, 2.1, 3.6], "r²SCAN+rVV10": [0.2, 2.3, 3.8], "optB88-vdW": [-0.4, 1.8, 3.3], "RPBE": [-3.1, -0.5, 1.4], "range": [3.3, 2.8, 2.4], "range_without_RPBE": [0.6, 0.5, 0.5]}}, "backward": {"rev-vdW-DF2_zero_point_change_to_the_top_eV": -0.02, "rev-vdW-DF2_prefactor_over_the_top_at_300_°C_per_s": "4.1e+12", "log10_rate_constant_per_s": {"rev-vdW-DF2": [2.8, 4.5, 5.7], "r²SCAN+rVV10": [2.0, 3.8, 5.2], "optB88-vdW": [2.7, 4.5, 5.7], "RPBE": [2.4, 4.2, 5.5], "range": [0.8, 0.7, 0.5], "range_without_RPBE": [0.8, 0.7, 0.5]}}}, "in_rev-vdW-DF2": {"apart": {"CCCHCO*": "C to 2 Ir (×2); C to 1 Ir (×2)", "CCHCC*": "C to 2 Ir (×3); C to 1 Ir", "O*": "O to 2 Ir"}, "along_the_path": {"before": {"eV_against_the_top_on_the_structures_mesh": -0.79, "parting_C5–O6_Å": 1.29, "bonded": "C to 3 Ir; C to 2 Ir (×2); C to 1 Ir; O to 1 Ir"}, "top": {"eV_against_the_top_on_the_structures_mesh": 0.0, "parting_C5–O6_Å": 2.01, "bonded": "C to 2 Ir (×3); C to 1 Ir; O to 2 Ir"}, "after": {"eV_against_the_top_on_the_structures_mesh": -0.62, "parting_C5–O6_Å": 3.13, "bonded": "C to 2 Ir (×3); C to 1 Ir; O to 2 Ir"}}, "at_the_top": {"bonds_to_the_slab_Å": {"C1–Ir(s)": [1.97, 2.03], "C2–Ir(s)": [2.06, 2.15], "C3–Ir(s)": [2.14], "C5–Ir(s)": [1.91, 2.11], "O6–Ir(s)": [2.02, 2.04]}, "own_bonds_Å": {"C1–C2": 1.44, "C2–C3": 1.47, "C3–H4": 1.09, "C3–C5": 1.43}, "bader_charge_e": -1.31, "bader_charges_e": {"C1": -0.29, "C2": -0.22, "C3": -0.02, "H4": 0.12, "C5": -0.17, "O6": -0.73}, "work_function_eV": {"clean": 5.81, "with_it": 5.53}, "d_band_centre_of_the_bonded_atoms_when_clean_eV": -2.02, "largest_move_of_a_slab_atom_Å": 0.15, "wavenumbers_cm-1": "385i 250 288 360 402 409 450 462 502 529 546 667 847 957 1141 1182 1242 3054", "structure_Å": "C1 0.00 0.00 1.23; C2 -1.41 -0.05 1.54; C3 -2.09 -1.23 2.10; H4 -1.59 -1.86 2.84; C5 -3.28 -1.68 1.44; O6 -3.19 -3.68 1.48; Ir(s) 0.94 -1.40 0.10; Ir(s) 0.92 1.34 0.12; Ir(s) -1.72 -1.54 0.02; Ir(s) -1.87 1.35 0.11; Ir(s) -4.63 -1.38 0.12; Ir(s) -4.59 -4.14 0.10; Ir(s) -1.79 -4.17 0.08"}}, "run_times": ["a search for a fragment's poses with the learned potential PET-MAD (86 atoms): 851 s on 16 vCPUs (AMD EPYC).", "a search for a step's saddles with the learned potential PET-MAD (86 atoms): 466 s on 16 vCPUs (AMD EPYC).", "rev-vdW-DF2 search for a saddle and its ends in our DFT code, with the learned potential PET-MAD choosing the steps (86 atoms): 790 s on 16 vCPUs (AMD EPYC).", "rev-vdW-DF2 relaxation of a slab in our DFT code (80 atoms): 58 s on 16 vCPUs (Intel Xeon).", "rev-vdW-DF2 single point on a slab in our DFT code, with a search for lower electronic states, 3 runs (80 to 86 atoms): 29 to 641 s each on 16 vCPUs (AMD EPYC).", "r²SCAN+rVV10 single point on a slab in our DFT code, with a search for lower electronic states, 2 runs (80 to 86 atoms): 193 to 319 s each on 16 vCPUs (AMD EPYC, Intel Xeon).", "optB88-vdW single point on a slab in our DFT code, with a search for lower electronic states, 2 runs (80 to 86 atoms): 49 to 241 s each on 16 vCPUs (AMD EPYC, Intel Xeon).", "RPBE single point on a slab in our DFT code, with a search for lower electronic states, 2 runs (80 to 86 atoms): 56 to 77 s each on 16 vCPUs (AMD EPYC).", "searches for saddles and their ends with a learned potential, and not DFT (86 atoms): 9 s on one shared H100.", "rev-vdW-DF2 force constants of an adsorbate by finite differences in our DFT code (86 atoms): 614 s on 16 vCPUs (AMD EPYC)."]}